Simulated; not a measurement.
{"material": "LaPd₅ on ZnO(000-1)", "family": "contacts to zinc oxide and gallium oxide", "design": {"semiconductor": "ZnO", "face": "(000-1)", "contact": "LaPd5"}, "name": "LaPd₅ on ZnO(000-1)", "semiconductor": "ZnO", "semiconductor_face": "(000-1)", "contact": "LaPd5", "contact_structure": "relaxed from COD 1522597", "contact_space_group": "P6/mmm", "spin": "none, so any magnetic order is left out", "terminating_element": null, "segregated_element": null, "method": "Periodic cells of alternating semiconductor and contact, each with two interfaces and its own orientation of the contact, which takes the strain. The learned potential PET-MAD chose each cell's endings and arrangement. Our DFT code then relaxed all but the semiconductor's middle in r²SCAN (PAW, 480 eV). A barrier joins r²SCAN's Fermi level to the bulk's HSE06 band edges through the electrostatic potential in that middle, with spin–orbit coupling in the valence edge. It is the named face's, and the interface energy is the mean of that face's and the opposite one's. The interface energy is against the bulk semiconductor and the strained contact, whose strain energy is the learned potential's, at the chemical potentials given, which are in the middle of any range that is left free, and against the pure element for any added atoms. That with no reservoir has each cell at the potentials that favour it least, of those that the two crystals allow. A relaxation has settled once its forces are under 0.12 eV/Å and the next step promises under 0.03 eV, or once they are under 0.35 eV/Å and two steps have gained under 0.03 eV.", "check_against_measurements": {"summary": "This method failed its comparison with measurements on such contacts. Against published electron barriers of 28 contacts on ZnO and β-Ga₂O₃, it was 0.57 eV off (root mean square), and 0.28 eV too low on average. The difference between two contacts was 0.75 eV off, which is worse than the 0.25 eV of predicting none, as it makes barriers vary with the metal far more than measured ones do. Compounds and interface energies are unchecked. That comparison came before the search was made to favour stoichiometric faces, and a rerun of most of its cases was still worse than predicting none. The calculated gaps of ZnO and β-Ga₂O₃ are only 2.50 and 4.19 eV, against a measured 3.35 (as quoted in Allen's thesis, University of Canterbury, 2008) and 4.88 (as quoted by Mock et al., Physical Review B 96, 245205, 2017), so hole barriers are probably too low. So these values are this method's, and aren't known to be a real contact's.", "properties": {}}, "notes": ["on this polar face the barrier is rough, as the potential's slope in the semiconductor's middle is followed in a straight line to the face", "every interface is clean and at 0 K; the search lets the outer 3 to 4 Å of each crystal mix, which for a reactive metal can take up most or all of the contact, as that may be only 11 Å thick", "the search is short and can miss the lowest arrangement, and the barriers have no image lowering or band bending", "the k-mesh is shifted to leave out the zone's centre, so states at a band's very edge aren't sampled; a negative barrier means that the Fermi level lies in the band, and its size is rough", "VASP supplied the band edges' small steps from the k-mesh to the true extrema, and the spin–orbit shift", "in choosing the cells, any more or less O than a stoichiometric face has was priced at whichever end of the semiconductor's range of chemical potentials favours it least", "the search could add or remove outer atoms, so the element that meets the contact needn't be the one that usually ends this face"], "caution": "Some of these results are doubtful; see the notes after them.", "electron_barrier_eV": -0.01, "hole_barrier_eV": 2.5, "hse06_band_gap_eV": 2.5, "interface_energy_J_per_m2": -1.05, "interface_energy_with_no_reservoir_J_per_m2": 0.82, "values_are": "means over the cells", "cells_without_a_result": 0, "barrier_standard_error_eV": 0.27, "barrier_standard_error_is": "from the 0.27 eV by which such a contact's cells usually scatter", "chemical_potentials_against_the_elements_eV": {"Zn": -1.64, "O": -1.64, "La": -1.82, "Pd": -0.36}, "cells": [{"contact_face": "(0001)", "contact_strains_percent": [5.0, 5.0], "area_angstrom2": 27.3, "formula": "La6O28Pd17Zn27", "electron_barrier_eV": -0.01, "hole_barrier_eV": 2.5, "interface_energy_J_per_m2": -1.05, "rough_electron_barrier_at_the_opposite_face_eV": 0.11, "k_mesh": [6, 6, 1], "largest_force_eV_per_angstrom": 0.092, "relaxation_settled": true, "thickest_mixed_layer_angstrom": 2.5, "contact_atoms": 23, "contact_atoms_over_3.6_angstrom_from_the_semiconductors": 11, "structure_from_the_learned_potential": {"lattice_angstrom": [[4.858, 2.805, 0.0], [-4.858, 2.805, 0.0], [-1.082, 0.752, 41.297]], "species": ["La", "Pd", "Pd", "Pd", "Zn", "Zn", "O", "La", "O", "O", "Zn", "O", "Zn", "Zn", "O", "O", "Zn", "Zn", "Zn", "Zn", "O", "O", "O", "Zn", "Zn", "Zn", "O", "O", "O", "Zn", "Zn", "Zn", "O", "O", "O", "Zn", "Zn", "Zn", "O", "O", "O", "Zn", "Zn", "Zn", "O", "O", "O", "Zn", "Zn", "Zn", "O", "O", "O", "Zn", "Zn", "Zn", "O", "O", "O", "La", "O", "Pd", "La", "Pd", "Pd", "Pd", "La", "Pd", "Pd", "Pd", "Pd", "Pd", "La", "Pd", "Pd", "Pd", "Pd", "Pd"], "cartesian_positions_angstrom": [[0.681, 1.955, -15.707], [0.854, 3.199, -13.122], [0.741, 0.394, -13.18], [3.404, 1.637, -13.965], [-1.901, 1.808, -13.717], [1.584, 4.687, -10.951], [-1.608, 1.13, -10.179], [3.233, 1.872, -11.204], [0.12, 3.66, -10.081], [1.519, 0.853, -10.065], [0.056, 1.866, -10.976], [1.657, 2.808, -7.521], [0.023, 3.73, -8.107], [1.607, 0.925, -8.09], [-1.611, 2.819, -7.505], [-0.026, -0.001, -7.519], [3.247, 3.779, -8.166], [-1.616, 2.81, -5.522], [-0.005, 0.003, -5.529], [1.629, 2.809, -5.528], [1.617, 0.938, -4.914], [-1.616, 0.942, -4.906], [0.009, 3.745, -4.914], [1.619, 0.935, -2.929], [-1.619, 0.935, -2.929], [0.0, 3.74, -2.929], [-1.619, 2.805, -2.296], [0.0, 0.0, -2.296], [1.619, 2.805, -2.296], [-1.619, 2.805, -0.316], [0.0, 0.0, -0.316], [1.619, 2.805, -0.316], [1.619, 0.935, 0.316], [-1.619, 0.935, 0.316], [0.0, 3.74, 0.316], [1.619, 0.935, 2.296], [-1.619, 0.935, 2.296], [0.0, 3.74, 2.296], [-1.619, 2.805, 2.929], [0.0, 0.0, 2.929], [1.619, 2.805, 2.929], [-1.624, 2.803, 4.902], [-0.006, -0.003, 4.902], [1.622, 2.806, 4.897], [1.613, 0.937, 5.536], [-1.621, 0.936, 5.551], [0.001, 3.735, 5.536], [1.598, 0.956, 7.501], [0.005, 3.711, 7.501], [-1.614, 0.936, 7.521], [-1.644, 2.82, 8.131], [0.004, 5.582, 8.134], [1.629, 2.813, 8.182], [-1.751, 2.873, 10.078], [0.002, 5.457, 10.081], [1.734, 2.877, 10.156], [-1.496, 1.002, 10.72], [-0.041, 3.622, 10.822], [1.507, 0.969, 10.827], [-0.002, 1.85, 12.478], [1.845, 2.995, 13.211], [1.191, 4.797, 14.16], [2.929, 2.042, 14.856], [0.468, 0.708, 16.239], [-1.936, 2.076, 16.285], [0.482, 3.464, 16.393], [2.868, 2.143, 18.654], [-3.536, 2.152, 18.508], [-0.412, 2.101, 18.506], [0.471, 3.516, 20.696], [-1.967, 2.125, 20.772], [0.468, 0.708, 20.643], [2.898, 2.238, 22.505], [-3.738, 2.197, 22.947], [-0.199, 1.987, 22.927], [1.913, 1.162, 24.956], [-0.452, -0.168, 25.325], [2.046, -1.563, 25.238]]}, "structure_relaxed_in_r2scan": {"lattice_angstrom": [[4.858, 2.805, 0.0], [-4.858, 2.805, 0.0], [-1.208, 0.701, 41.309]], "species": ["La", "Pd", "Pd", "Pd", "Zn", "Zn", "O", "La", "O", "O", "Zn", "O", "Zn", "Zn", "O", "O", "Zn", "Zn", "Zn", "Zn", "O", "O", "O", "Zn", "Zn", "Zn", "O", "O", "O", "Zn", "Zn", "Zn", "O", "O", "O", "Zn", "Zn", "Zn", "O", "O", "O", "Zn", "Zn", "Zn", "O", "O", "O", "Zn", "Zn", "Zn", "O", "O", "O", "Zn", "Zn", "Zn", "O", "O", "O", "La", "O", "Pd", "La", "Pd", "Pd", "Pd", "La", "Pd", "Pd", "Pd", "Pd", "Pd", "La", "Pd", "Pd", "Pd", "Pd", "Pd"], "cartesian_positions_angstrom": [[0.756, 1.972, -15.672], [0.827, 3.218, -13.086], [0.675, 0.403, -13.158], [3.364, 1.623, -14.001], [-1.916, 1.794, -13.727], [1.569, 4.673, -10.975], [-1.616, 1.126, -10.182], [3.222, 1.854, -11.194], [0.115, 3.642, -10.082], [1.504, 0.832, -10.063], [0.051, 1.849, -11.022], [1.658, 2.81, -7.514], [0.025, 3.731, -8.121], [1.603, 0.926, -8.105], [-1.612, 2.821, -7.5], [-0.03, 0.001, -7.512], [3.246, 3.784, -8.185], [-1.616, 2.809, -5.526], [-0.007, 0.003, -5.534], [1.631, 2.81, -5.536], [1.617, 0.938, -4.909], [-1.617, 0.942, -4.899], [0.008, 3.742, -4.907], [1.619, 0.935, -2.929], [-1.619, 0.935, -2.929], [0.0, 3.74, -2.929], [-1.619, 2.805, -2.296], [0.0, 0.0, -2.296], [1.619, 2.805, -2.296], [-1.619, 2.805, -0.316], [0.0, 0.0, -0.316], [1.619, 2.805, -0.316], [1.619, 0.935, 0.316], [-1.619, 0.935, 0.316], [0.0, 3.74, 0.316], [1.619, 0.935, 2.296], [-1.619, 0.935, 2.296], [0.0, 3.74, 2.296], [-1.619, 2.805, 2.929], [0.0, 0.0, 2.929], [1.619, 2.805, 2.929], [-1.624, 2.8, 4.907], [-0.004, -0.005, 4.907], [1.624, 2.806, 4.9], [1.614, 0.937, 5.531], [-1.62, 0.932, 5.548], [0.001, 3.731, 5.531], [1.598, 0.952, 7.504], [0.009, 3.705, 7.503], [-1.616, 0.931, 7.528], [-1.642, 2.817, 8.121], [0.004, 5.576, 8.12], [1.629, 2.805, 8.181], [-1.74, 2.862, 10.079], [0.002, 5.448, 10.078], [1.73, 2.861, 10.173], [-1.498, 0.988, 10.693], [-0.036, 3.613, 10.804], [1.507, 0.948, 10.798], [-0.0, 1.823, 12.488], [1.863, 2.9, 13.171], [1.135, 4.838, 14.123], [2.847, 2.144, 14.942], [0.447, 0.749, 16.23], [-1.942, 2.156, 16.243], [0.472, 3.52, 16.428], [2.924, 2.108, 18.709], [-3.444, 2.196, 18.512], [-0.432, 2.034, 18.503], [0.51, 3.528, 20.665], [-1.938, 2.173, 20.84], [0.483, 0.713, 20.65], [2.962, 2.246, 22.48], [-3.815, 2.172, 22.952], [-0.073, 2.043, 22.935], [1.907, 1.153, 24.897], [-0.462, -0.186, 25.39], [2.018, -1.584, 25.227]]}}], "notes_on_the_results": {"notes": ["in cell 1 one or more of the contact's atoms have at least four O neighbours, as in their oxide, which the mixed layer's thickness can miss; the barrier is that of this reacted interface", "at electron barriers under 0.37 eV the Fermi level is inside r²SCAN's own conduction band, whose electrons may hold the barrier up", "in its cell the two crystals have mixed, so the interface isn't abrupt: the barrier there is that of the mixed layer found, and not of the contact's own crystal and face, and the interface energy includes the heat of that reaction, as far as this thin cell and short search let it go", "the search could add or remove atoms at the chemical potentials given, as if from a reservoir, and the interface energy includes what that gained; had the two crystals been their only source, with pure elements left over, the same cells would give 0.82 J/m², or less if those elements reacted in turn"]}, "run_times": ["structure search with the learned potential PET-MAD (78 atoms): 278 s on 16 vCPUs (Intel Xeon).", "r²SCAN relaxation in our DFT code (78 atoms): 161 s on 16 vCPUs (AMD EPYC).", "r²SCAN single point in our DFT code (78 atoms): 209 s on 16 vCPUs (AMD EPYC)."]}